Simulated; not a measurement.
{"material": "amorphous Ta₆₄La₃₆ oxide", "nominal_atomic_percent": {"La": 11.46, "O": 68.15, "Ta": 20.38}, "how_its_cells_were_made": "The learned potential PET-MAD-S 1.6 cooled 6 melts of about 100 atoms (starting temperature 4000 to 4400 K) at 88 to 97 K/ps, with its pressure corrected to DFT's, to 45% of their starting temperature, and then to 300 K in a few ps. VASP, in r²SCAN+rVV10 without spin, then relaxed each glass's atoms and volume at 0 K. Springs kept the hot anions from pairing. So fast a quench leaves more disorder than a real glass has, and the composition may really crystallise or unmix.", "cells": 6, "density": {"method": "The volume that VASP's r²SCAN+rVV10 gave after the learned potential's quench.", "known_error": "It was 4% from the measured density (root mean square) in 45 oxide glasses and dense films.", "g_per_cm3": 7.18}, "thermal_conductivity": {"method": "Calculated by the harmonic theory of Allen and Feldman, in r²SCAN+rVV10 without spin, by our plane-wave PAW DFT code. That relaxed each cell's atoms again at its volume, to 0.003 eV/Å, and found its force constants by perturbation theory, at 500 eV and Γ. They were interpolated to 4×4×4 wavevectors, with the long-ranged forces of the Born charges. A mode's diffusivity sums its couplings to the others by the heat flux, and we gave that sum's delta function a Gaussian's standard deviation of 0.95 to 1 meV, which is four spacings of the lower half of the modes. The modes have Bose–Einstein statistics, and the structure is frozen at every temperature. Anharmonicity, the long free paths of sound waves, any electrons' heat and a film's interfaces are left out.", "known_error": "It usually reads low, and it failed its check on films. For about 55 bulk oxide glasses at room temperature, it gave a median 0.8 of the measured value, and 0.65 to 1.1 for eight in ten. About a quarter of those were measured as diffusivities, which we multiplied by our own heat capacities. For 19 oxide and nitride films the median was 0.8 too, but that range was 0.5 to 1.6, and it predicted the changes between one laboratory's films no better than assuming none. In–Zn and In–Ga–Zn oxides read 0.45 to 0.75, and no oxide of Hf or Zr could be checked. Other temperatures are nearly unchecked, and the cold values can be much lower still, as Si₃N₄'s was at 100 K.", "numerical_tests": "In tests on three to fourteen oxide cells each, other k-points, a higher cutoff or HSE06 moved the value at 300 K by under 2%. Twice the atoms moved Al₂O₃'s by 2%, and SiO₂'s by −1 ± 8%. VASP's force constants, with our own sum, agreed within 3% in two cells.", "cautions": ["Some of these results are doubtful; see the notes after them."], "at_300_k_w_per_m_k": 0.649, "its_standard_error_over_the_cells": 0.02, "by_cell_at_300_k_w_per_m_k": {"1": 0.682, "2": 0.576, "3": 0.696, "4": 0.674, "5": 0.663, "6": 0.603}, "thermal_diffusivity_at_300_k_mm2_per_s": 0.301, "by_temperature_w_per_m_k": {"100 K": 0.362, "150 K": 0.472, "200 K": 0.551, "250 K": 0.608, "300 K": 0.649, "400 K": 0.702, "500 K": 0.732, "600 K": 0.75}, "notes_on_the_results": {"cautions": ["In cells 3 and 6, some interpolated modes away from Γ are imaginary, and are left out."]}}, "minimum_thermal_conductivity": {"method": "Cahill and Pohl's formula, for comparison, with the speeds of sound from Voigt's averages of VASP's r²SCAN+rVV10 elastic constants. For those a learned potential proposed how the ions follow a strain.", "known_error": "For about 75 oxides and nitrides, the value at 300 K was a median 1.0 times the measured one, and 0.7 to 1.6 for eight in ten. Such cells' Young's moduli average about a fifth under the measured ones, so the speeds are probably a tenth low.", "longitudinal_and_transverse_speeds_km_per_s": [3.92, 2.05], "at_300_k_w_per_m_k": 0.7, "at_high_temperature_w_per_m_k": 0.74}, "thermodynamics": {"method": "Our harmonic sums over the same r²SCAN+rVV10 modes of our DFT code, at constant volume.", "known_error": "They weren't checked against measurements. They leave out anharmonicity, expansion, the glass transition and the configurational entropy.", "heat_capacity_j_per_g_k": {"100 K": 0.142, "150 K": 0.2, "200 K": 0.243, "250 K": 0.276, "300 K": 0.3, "400 K": 0.331, "500 K": 0.35, "600 K": 0.361}, "vibrational_entropy_at_300_k_j_per_k_and_mole_of_atoms": 22.5, "zero_point_energy_mev_per_atom": 65.6}, "vibrations": {"method": "Our sums over the same harmonic r²SCAN+rVV10 modes and Allen–Feldman diffusivities of our DFT code, with the cells pooled. A participation ratio is 1 where all atoms share a mode's energy equally.", "known_error": "They weren't checked against measurements. In four cells of various glasses, VASP's wavenumbers agreed within about 5 cm⁻¹ (root mean square). So small a cell describes the lowest band poorly, and overstates a localised mode's participation ratio.", "columns": ["per cent of the modes", "their mean diffusivity in mm²/s", "per cent of the conductivity at 300 K", "their mean participation ratio at Γ", "per cent of the infrared intensity at Γ, by the Born charges of every cell"], "by_wavenumber_per_cm": {"0 to 50": [3.5, 0.653, 9.9, 0.24, 0.2], "50 to 100": [10.2, 0.423, 18.4, 0.26, 1.2], "100 to 150": [10.8, 0.334, 15.2, 0.3, 2.6], "150 to 200": [9.5, 0.266, 10.4, 0.36, 4.5], "200 to 250": [8.4, 0.235, 7.8, 0.37, 4.9], "250 to 300": [7.9, 0.268, 8.0, 0.35, 9.8], "300 to 350": [6.9, 0.283, 7.0, 0.33, 9.9], "350 to 400": [6.5, 0.269, 5.8, 0.3, 7.4], "400 to 450": [5.5, 0.236, 4.0, 0.26, 6.7], "450 to 500": [4.7, 0.201, 2.7, 0.19, 5.7], "500 to 550": [3.4, 0.181, 1.6, 0.16, 6.1], "550 to 600": [3.6, 0.226, 2.0, 0.17, 10.1], "600 to 650": [4.2, 0.226, 2.0, 0.19, 9.5], "650 to 700": [3.8, 0.261, 1.9, 0.2, 8.8], "700 to 750": [2.5, 0.297, 1.3, 0.21, 5.6], "750 to 800": [2.1, 0.342, 1.1, 0.19, 2.6], "800 to 850": [2.6, 0.173, 0.6, 0.16, 1.9], "850 to 900": [2.4, 0.091, 0.3, 0.09, 1.5], "900 to 950": [1.4, 0.055, 0.1, 0.06, 1.0], "950 to 1000": [0.1, 0.058, 0.0, 0.06, 0.1]}}, "dielectric_response": {"method": "Perturbation theory in r²SCAN+rVV10 by our DFT code, on a shifted 2×2×2 mesh, with the ions' part from the harmonic modes at Γ. One soft mode can dominate that part in a cell, so these are medians over every cell.", "known_error": "These weren't themselves checked against measurements. In 356 oxide cells both constants were a median 2% above those of a method in VASP, whose static constant erred by about 25% against measured oxides. That one was 1.6 to 1.8 times too high for five of nine films with much La or Zr, and only 0.4 to 0.6 of the four highest measured constants, those of Nb₂O₅, SrTa₂O₆, LaLuO₃ and a bismuth borate.", "electronic_dielectric_constant": 4.07, "static_dielectric_constant": 20.8, "mean_born_charges_e": {"La": 4.4, "O": -2.4, "Ta": 5.56}}, "run_times": ["r²SCAN+rVV10 relaxation, perturbation theory with a field and Allen–Feldman sums in our DFT code, 6 runs (100 to 101 atoms): 561 to 789 s each on 16 vCPUs (AMD EPYC, Intel Xeon)."]}